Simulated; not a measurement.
{"formula": "Li2Ca3NpO6", "space_group": "C2/m", "property": "refractive index and optical absorption", "method": {"name": "r²SCAN by independent particles, moved to HSE06's gap, without excitons, local fields, phonons or spin–orbit coupling", "program": "dft", "known_error": "We have no test on magnets, and in our tests on 54 other crystals with direct gaps over 1.2 eV, it missed the refractive index measured below the gap by 3% on average."}, "notes": ["Spin–orbit coupling, which is left out, splits a partly filled f shell, and may change the gap and this spectrum markedly.", "The onsets share the error of HSE06's gap. We have no test on such magnets, and in our tests on four magnetic dioxides of actinides HSE06 missed the measured gap by 0.3 eV on average.", "The remaining notes are on the crystal's structure and ground state.", "A partly filled 5f shell has several states in r²SCAN, and a calculation can end in one that is up to 0.1 eV per atom above the lowest, with another gap and another ranking of the magnetic orders.", "The ground state's moments on neptunium are the spins alone, without the orbital moments that spin–orbit coupling brings. The real moments on neptunium, and their order, may be quite different, or they may vanish.", "r²SCAN puts the filled 5f levels of neptunium too high and the empty ones too low, so the real gap may be much wider than r²SCAN's, as it was by 1.5 to 2 eV in our tests of three dioxides.", "r²SCAN can choose the wrong magnetic order, or give one to a crystal that really has none."], "caution": "Some of these results are doubtful; see the notes after them.", "structure": {"cell": {"a": 5.725, "b": 9.968, "c": 5.73, "beta": 108.71}, "sites": [["Li", "4g", 0, 0.1646, 0], ["Ca", "2c", 0, 0, 0.5], ["Ca", "4h", 0, 0.3246, 0.5], ["Np", "2b", 0, 0.5, 0], ["O", "4i", 0.2663, 0, 0.2476], ["O", "8j", 0.2439, 0.3409, 0.2457]], "relaxed_in": "r²SCAN", "starting_structure": "a calculated one from the Alexandria database"}, "values": {"refractive_index_at_long_wavelengths": 1.85, "electronic_permittivity": 3.41, "refractive_index_at_589_nm": 1.88, "refractive_index_at_589_nm_by_polarisation": {"along b": 1.86, "at 5° from a": 1.87, "nearly perpendicular to the ab plane": 1.91}, "birefringence_at_long_wavelengths": 0.044, "birefringence_at_589_nm": 0.05, "abbe_number": 41, "onset_of_direct_absorption_at_1_per_μm_eV": 3.92, "onset_above_band_gap_eV": 0.19, "onset_of_direct_absorption_at_10_per_μm_eV": 5.0, "direct_absorption_at_589_nm_per_μm": 0, "efficiency_of_an_ideal_solar_cell_0.5_μm_thick_by_direct_absorption_percent": 0.1}, "ground_state": {"method": "r²SCAN", "program": "dft", "energy_above_hull_meV_per_atom": 67, "magnetic_order": "antiferromagnetic"}, "notes_on_the_results": {"notes": ["Every transition is moved up by 2.09 eV, which makes the least direct gap 3.77 eV, as in HSE06. The band gap in HSE06 is 3.73 eV, and without phonons nothing is absorbed between the two. The spectrum's run in the DFT code moved the transitions up by 2.07 eV, and our own script moved them from there to HSE06's direct gap, keeping their dipoles and finding the change in ε₁ by the Kramers–Kronig relation. The onset at 10 per μm is that of a band whose mean absorption peaks at only 10.01 per μm. Were that band a fifth weaker, the onset would be at 6.3 eV.", "The transition across r²SCAN's least direct gap is forbidden or nearly so: its Kane energy 2|p|²/m is under 0.01 eV. No transition at that point up to 3.0 eV higher has a mean Kane energy of 1 eV.", "The polarisations' onsets lie close together: their spread, from where one reaches 1 per μm to where all do, is 0.05 eV.", "Up to 11 eV, the mean ε₂, smoothed by 0.1 eV, has peaks of 0.23 at 4.4 eV, 0.63 at 5.0 eV, 4.0 at 8.3 eV and 3.7 at 9.2 eV.", "The mean indices, the absorption, its onsets and the efficiency are from n and k averaged over the three principal polarisations, whose permittivities are the eigenvalues of the complex tensor. The electronic permittivity is the mean of those eigenvalues in the static limit, and so needn't be the mean index squared.", "The shift exceeds the gap that it corrects, so the strength of the absorption near the edge is uncertain. Where that absorption is strong, the index is uncertain too, even at long wavelengths. In a magnet one shift for all transitions is crude, and those within an ion's own shell, which colour many such crystals, are missing. With Np, spin–orbit coupling could lower the edge by anything from almost nothing to about 1.2 eV, and no value from this spectrum is corrected for that. If p, d or f levels of Np form a band edge, spin–orbit coupling mixes them, which can brighten a weak or forbidden transition, though not one that parity forbids. r²SCAN misplaces the f levels of Np, so the transitions from or to them are unreliable."]}, "run_times": {"this_property": ["HSE06 single point with band energies, 3 runs (24 atoms, 30 k-points, spin-polarised): from 9.2 min (bands at 5 k-points) to 9.7 min (bands at 2 k-points) on 16 vCPUs (Intel Xeon), summing to 29 min.", "PBEsol+U single point, 2 runs (24 atoms, 8 k-points, spin-polarised): 25 to 52 s each on 4 vCPUs (Intel Xeon).", "PBEsol+U search for the lowest filling of the orbitals (24 atoms, 8 k-points, spin-polarised, light settings): 3.6 min on 4 vCPUs (Intel Xeon).", "r²SCAN single point with independent-particle optics, 2 runs (24 atoms, 147 k-points, spin-polarised): 51 s (1 k-point for the optics, 88 empty bands) and 22 min (123 empty bands, k·p interpolation between the k-points) on 16 vCPUs (Intel Xeon).", "Together these used 14 vCPU-hours.", "Of these, the runs added for an absorption spectrum (methods run: r²SCAN) used 6.0 vCPU-hours.", "A calculation may also rest on runs that weren't added for it."]}}